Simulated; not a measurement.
{"formula": "Bi6MgO8(SO4)2", "space_group": "C2", "property": "point defect", "of": {"defect": "interstitial Mg"}, "method": {"name": "HSE06 supercell at one k-point, with the atoms held where r²SCAN left them after a search in PBEsol, and corrected for its size", "program": "VASP 6.6.1, with our DFT code for the band gap and the permittivities, and pydefect 0.10.1 for the correction"}, "notes": ["Charges from +2 to 0 were calculated, in a supercell of 75 atoms whose images lie 11.3 Å apart. There, at one mean-value k-point, away from Γ, VASP relaxed seven defect structures with PBEsol, and then, with r²SCAN, the best at each charge that the defect held. A relaxation stops, often at its first step in the second functional, once it is predicted to gain under 4 meV more in the first or 8 meV in the second, and that gain is counted. One that runs out of steps may have up to 50 meV left. The size correction (after Kumagai and Oba) uses a static permittivity of 13 to 28 by axis.", "In such a compound of Bi, HSE06's gap may be too wide as well as too narrow, and the levels' depths err with it.", "The remaining notes are on the crystal's structure and ground state.", "With spin–orbit coupling a gap in r²SCAN is usually too narrow, so it needn't be nearer the real one than the gap without."], "caution": "Some of these results are doubtful; see the notes after them.", "values": {"host_band_gap_eV": 4.3, "stable_charges": [2, 0], "further_charges_may_be_stable": true, "transition_levels": [{"charges": "+2/0", "above_valence_band_eV": 2.96, "below_conduction_band_eV": 1.34}]}, "structure": {"cell": {"a": 15.557, "b": 5.543, "c": 11.347, "beta": 131.85}, "sites": [["Bi", "4c", 0.0221, 0, 0.6947], ["Bi", "4c", 0.1535, 0.5054, 0.6457], ["Bi", "4c", 0.1608, 0.5787, 0.9906], ["Mg", "2a", 0, 0.9898, 0], ["S", "4c", 0.142, 0.4674, 0.2733], ["O", "2b", 0, 0.2774, 0.5], ["O", "2b", 0, 0.7558, 0.5], ["O", "4c", 0.0696, 0.4965, 0.3145], ["O", "4c", 0.093, 0.9313, 0.9436], ["O", "4c", 0.1061, 0.2437, 0.1776], ["O", "4c", 0.1192, 0.6775, 0.1723], ["O", "4c", 0.1622, 0.7286, 0.8111], ["O", "4c", 0.1729, 0.2339, 0.8141], ["O", "4c", 0.2348, 0.9551, 0.5871]], "relaxed_in": "r²SCAN", "starting_structure": "a guess, made by putting other elements into another crystal's structure, and relaxing or resizing it with learned potentials"}, "ground_state": {"method": "r²SCAN", "program": "our DFT code", "energy_above_hull_meV_per_atom": 0, "magnetic_order": "none"}, "notes_on_the_results": {"notes": ["VASP then ran HSE06 on four of the defect's structures and on the perfect cell, with the atoms held. Those are the states that were stable in r²SCAN or might become so, and the hybrid hasn't tested any other charge. The valence-band top is the perfect cell's highest level, moved by r²SCAN's step from its k-point to the true top, and the gap of 4.3 eV is HSE06's by our DFT code. These values leave out spin–orbit coupling, which narrows the ground state's gap by 0.33 eV.", "As the Fermi level rises through the gap, the defect's charge goes from +2 to 0. (+2/0) lies 2.96 eV above the valence-band top and 1.34 eV below the conduction-band bottom. It takes more than one electron at once (negative U), and there the charge +1 lies 0.60 eV higher. No negative state was found to be stable in the gap.", "Counting from the valence-band top, the study from r²SCAN's energies, in the same gap, has (+2/0) at 2.95 eV.", "At a charge of +2, it has 5 O at 1.99 to 2.32 Å, and 4 O atoms have moved 0.6 to 0.7 Å off their sites. At a charge of 0, it has 4 O at 1.96 to 2.04 Å, and one Bi atom has moved 2.0 Å away from it.", "No run was made at a negative charge, since the search stops where PBEsol shows no level of the defect's own for more electrons, so such a state isn't ruled out.", "Only its likeliest places were calculated, so a lower one may have been missed. At a charge of 0 it has pushed one Bi so far that it may have taken that atom's site, and left that atom as the interstitial. The two may then cost less apart. Only the nearest neighbours are listed, so longer bonds may be left out.", "The remaining notes are on the crystal's structure and ground state.", "Without spin–orbit coupling, a wide gap in r²SCAN of an oxide of Bi is typically within about 10% of the measured edge of absorption."], "on_the_method": {"known_error": "This sort of defect wasn't checked systematically, but donors' levels deeper than 0.1 eV were 0.3 eV from measured ones on average, and anion vacancies' 0.5 eV."}}, "run_times": {"this_property": ["Our DFT code, r²SCAN single point (25 atoms, 24 k-points): 19 s on 4 vCPUs (Intel Xeon).", "Our DFT code, HSE06 single point with band energies (25 atoms, 24 k-points, bands at 1 k-point): 2.5 min on 16 vCPUs (Intel Xeon).", "Our DFT code, r²SCAN single point with band energies (25 atoms, 72 k-points, bands at 4 k-points): 15 s on 16 vCPUs (Intel Xeon).", "Our DFT code, r²SCAN DFPT Γ-point phonons, permittivity and Born charges with their ground state (25 atoms, 24 k-points, further k-points of its own for the field's response): 2.3 min on 16 vCPUs (Intel Xeon).", "pydefect, finite-size charge corrections, 15 runs: 2 to 6 s each on 4 vCPUs (AMD EPYC), summing to 48 s.", "Its runs, timed or not, include those on the perfect crystal, and the semilocal search for the defect's structures."]}}